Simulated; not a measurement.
{"formula": "Tl3Cr2Cl9", "space_group": "P6_3/mmc", "property": "magnetic ground state among collinear orders", "method": {"name": "r²SCAN+U+rVV10 (U = 1 eV on Cr)", "program": "dft", "known_error": "On oxides and halides with a U in our tests, it told rightly whether a magnet has a net moment or is an antiferromagnet in 158 of 184, missed measured ordered moments by 0.3 μB on average, and gave an order to 10 of 11 that really have none. Its competing phases and elements may have used any of our builds. Put on one zero, their energies agreed within 0.13 meV per atom in nine of ten, but about one magnetic run in fifty ended in another state."}, "notes": ["The moments are spins alone, and a site's is that within a sphere whose radius is about 0.4 of its atom's shortest bond.", "The values with spin–orbit coupling rest on a further run, with no atom moved and the spins started along c. All the others leave it out.", "In our tests on five chlorides and bromides, the gap in r²SCAN with a U was up to 1.5 eV too narrow."], "caution": "Some of these results are doubtful; see the notes after them.", "structure": {"cell": {"a": 6.837, "c": 17.194}, "sites": [["Tl", "2b", 0, 0, 0.25], ["Tl", "4f", "1/3", "2/3", 0.0655], ["Cr", "4f", "1/3", "2/3", 0.6604], ["Cl", "6h", 0.509, 0.018, 0.25], ["Cl", "12k", 0.1718, 0.3436, 0.5876]], "relaxed_in": "r²SCAN+U+rVV10 (U = 1 eV on Cr)", "starting_structure": "a calculated one from the Alexandria database"}, "values": {"magnetic_order": "antiferromagnetic", "kind_of_order_is_decided_in_this_method": true, "net_moment_μB_per_formula_unit": 0.0, "site_moments_μB": {"Cr": [2.67, -2.67]}, "with_spin_orbit": {"sizes_of_spin_moments_μB": {"Cr": 2.67}}, "without_it_on_the_same_k_points": {"sizes_of_spin_moments_μB": {"Cr": 2.67}}, "list_of_orders": [{"order": "the ground state's order (spins opposed in all of the Cr–Cr pairs at 3.11 Å and 2/3 at 6.77 Å)", "energy_meV_per_magnetic_atom": -4.4}, {"order": "spins opposed in all of the Cr–Cr pairs at 3.11 Å and all at 6.77 Å", "energy_meV_per_magnetic_atom": -3.9}, {"order": "spins opposed in all of the Cr–Cr pairs at 3.11 Å and 1/3 at 6.77 Å", "energy_meV_per_magnetic_atom": -3.8}, {"order": "spins opposed in all of the Cr–Cr pairs at 3.11 Å and none at 6.77 Å", "energy_meV_per_magnetic_atom": -2.2}, {"order": "parallel spins", "energy_meV_per_magnetic_atom": 0}]}, "ground_state": {"method": "r²SCAN+U+rVV10", "program": "dft", "energy_above_hull_meV_per_atom": 0}, "notes_on_the_results": {"notes": ["By their coarse meshes of k-points, the list's energies can be several meV off.", "Spins are opposed in all of the Cr–Cr pairs at 3.08 Å. The spins form alternating (102) layers, 1.5 to 1.7 Å apart.", "This is the lowest state found from ten collinear starts. The list's distances and energies, per Cr, are from rougher runs with fewer k-points, on the structure relaxed from parallel spins. With the two compared states relaxed and with the full k-points, this state lies 5.5 meV per Cr below parallel spins. The list leaves out further states, from −1.9 up."]}}